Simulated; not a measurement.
{"formula": "LiRh2Ga", "space_group": "Fm-3m", "property": "optical response and colour of a metal", "method": {"name": "r²SCAN", "program": "dft", "known_error": "In our tests on 21 metals, its reflectance near 633 nm missed the measured one by 4 percentage points in the median, but by 19 to 28 in copper, TiN and AuAl₂, and in an earlier test by 38 in VN."}, "notes": ["The spectrum is that of independent particles, without local fields or spin–orbit coupling. The free electrons' damping isn't calculated, but taken as 0.1 eV. The transitions between bands are smeared by 0.1 eV, and their lifetimes, which would smooth peaks and dips, are left out.", "A reflectance is a flat surface's at normal incidence, and the colour is that of its mirror reflection in daylight. They and ε are means over polarisations. The film is free-standing and has that mean ε, and the sunlight is AM1.5G. The sphere is far smaller than the wavelength, and a value for a range is a mean over photon energy. The dip is the lowest clear local minimum from 390 to 750 nm, and its place is only rough.", "The lowest plasmon is taken as the first energy at which ε₁ rises through zero with an ε₂ under 2, or under 5 if that zero is sharp. The strongest peak of energy loss can lie far higher. Over 8 eV ε₁ often grazes zero, so the plasmon can be many eV wide, and another zero could have counted. Its energy hasn't been tested against measurement."], "values": {"unscreened_plasma_energy_of_free_electrons_eV": 7.55, "lowest_plasmon_eV": 17.76, "interband_onset_eV": null, "reflectance_percent": {"450 nm": 47, "550 nm": 42, "633 nm": 56, "650 nm": 60}, "permittivity_at_633_nm": {"ε1": -4.9, "ε2": 7.4}, "dip_in_reflectance": {"wavelength_nm": 560, "reflectance_percent": 42}, "interband_ε2": {"0.5 eV": 29, "0.75 eV": 16, "1 eV": 11, "1.25 eV": 13, "1.5 eV": 8.2, "2 eV": 6.8, "3 eV": 12, "5 eV": 5.9}, "plasmonic_quality_−ε1/ε2_at_633_nm": 0.66, "colour_CIELAB": {"L*": 73, "a*": 8, "b*": -2, "C*": 8}, "sunlight_absorbed_by_an_opaque_piece_percent": 32, "daylight_through_a_10_nm_film_percent": 41, "absorption_of_a_small_sphere_in_water_um2_per_um3": {"400 to 700 nm": 23, "700 to 1350 nm": 4.4}, "mean_interband_ε2_from_800_to_2500_nm": 14}, "structure": {"cell": {"a": 5.891}, "sites": [["Li", "4a", 0, 0, 0], ["Rh", "8c", 0.25, 0.25, 0.25], ["Ga", "4b", 0.5, 0.5, 0.5]], "relaxed_in": "r²SCAN", "starting_structure": "a calculated one from the Alexandria database"}, "ground_state": {"method": "r²SCAN", "program": "dft", "energy_above_hull_meV_per_atom": 9, "magnetic_order": "none"}, "notes_on_the_results": {"notes": ["The mean ε₁ first rises through zero at 2.27 eV, but with an ε₂ of 10 that is too damped to count as a plasmon. The lowest zero that is sharp, or has little loss, is the plasmon at 17.76 eV.", "Up to 8 eV, the mean ε₂ of the transitions between bands has a local peak of 13 at 2.8 eV. It is already over 1 at 0.3 eV, the lowest energy that is looked at, so no onset is given. A clear window, in which it stays under 1 just above the plasmon, is looked for only where the plasmon lies under 5 eV.", "Between 0.5 and 5 eV, a small sphere of it in water absorbs with its most prominent peak at 2.01 eV, where its cross-section for each volume is 28 μm² per μm³ and ε is −3.7 + 7.6i. By 5 eV that cross-section has risen further, to 87. The sphere's plasmon needs ε₁ near −3.5 and a small ε₂."]}, "run_times": {"this_property": ["r²SCAN single point with independent-particle optics (4 atoms, 11×11×11 k-mesh, 53 bands, k·p interpolation between the k-points): 26 s on 4 vCPUs (Intel Xeon)."]}}